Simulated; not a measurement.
{"material": "amorphous Si₂₆Ge₂₄Te₂₆Se₂₄", "nominal_atomic_percent": {"Ge": 24.0, "Se": 24.0, "Si": 26.0, "Te": 26.0}, "how_its_cells_were_made": "A learned potential (a NEP) cooled 6 melts of about 100 atoms (starting temperature 1200 K) at 0.7 K/ps, under 0.3 GPa, and another, PET-MAD, annealed them. VASP, in r²SCAN+rVV10 without spin, then relaxed each glass's atoms and volume at 0 K. The melts were cooled under a load, which was chosen to bring six trial glasses near their measured densities. So fast a quench leaves more disorder than a real glass has, and the composition may really crystallise or unmix.", "cell": "Number 2 of 6. One cell's values scatter about the glass's.", "atoms_in_the_cell": {"Ge": 24, "Se": 24, "Si": 26, "Te": 26}, "structure": {"method": "A learned potential's quench, last relaxed in r²SCAN+rVV10 by our DFT code.", "cubic_cell_side_angstrom": 14.554, "positions_angstrom": {"Ge": [[14.36, 1.46, 2.48], [0.91, 7.86, 5.57], [10.53, 1.52, 11.84], [2.17, 10.13, 6.76], [12.74, 9.55, 2.15], [9.01, 10.97, 3.21], [8.38, 0.3, 11.79], [9.67, 14.49, 0.93], [10.91, 3.75, 10.88], [3.36, 1.21, 1.58], [7.34, 9.43, 2.27], [1.49, 8.66, 8.83], [0.09, 2.34, 8.98], [4.55, 13.47, 10.57], [2.56, 14.03, 14.55], [14.45, 4.98, 8.12], [3.18, 8.12, 11.94], [3.39, 7.18, 9.58], [3.19, 3.63, 0.72], [5.38, 11.16, 13.51], [2.44, 3.36, 5.31], [13.12, 14.36, 14.14], [4.52, 13.53, 13.16], [1.23, 12.54, 1.51]], "Se": [[9.29, 5.37, 11.56], [3.46, 2.57, 11.88], [9.26, 9.03, 10.9], [1.79, 5.33, 10.0], [13.75, 0.82, 7.26], [9.71, 5.2, 3.29], [3.98, 11.73, 7.43], [0.61, 10.36, 0.58], [6.29, 11.55, 10.47], [9.83, 6.91, 8.12], [2.27, 4.67, 2.82], [5.57, 0.39, 2.08], [0.61, 7.67, 3.17], [7.22, 1.04, 8.36], [3.47, 8.0, 6.01], [2.52, 10.54, 11.85], [9.63, 10.52, 7.4], [0.76, 5.4, 5.91], [10.29, 14.46, 6.63], [5.38, 7.92, 13.01], [12.88, 12.45, 12.74], [11.32, 3.46, 0.2], [7.85, 11.55, 13.82], [6.75, 8.21, 4.28]], "Si": [[5.72, 2.57, 11.4], [13.73, 13.76, 1.8], [4.53, 7.76, 3.96], [0.72, 0.66, 13.58], [4.25, 7.19, 0.29], [3.37, 3.65, 9.84], [7.99, 13.8, 13.93], [6.38, 0.54, 10.47], [6.03, 0.35, 14.39], [10.48, 12.42, 1.91], [10.77, 3.33, 2.43], [12.65, 7.07, 10.71], [11.2, 1.25, 14.12], [4.34, 5.44, 3.5], [5.9, 10.94, 8.31], [8.73, 8.84, 8.66], [0.67, 10.01, 10.6], [13.5, 13.5, 10.81], [8.61, 13.82, 8.07], [7.76, 11.83, 7.14], [1.68, 9.52, 2.44], [10.24, 7.17, 2.12], [11.57, 0.1, 10.21], [10.28, 7.06, 10.38], [11.63, 1.07, 8.09], [3.83, 8.8, 1.98]], "Te": [[7.0, 2.69, 13.58], [0.49, 2.9, 0.27], [7.45, 12.45, 4.73], [1.97, 0.78, 3.81], [1.85, 11.6, 3.88], [8.88, 1.67, 2.7], [8.43, 7.88, 0.5], [5.73, 4.52, 9.74], [13.22, 4.77, 11.59], [11.15, 10.68, 0.29], [5.09, 4.0, 5.37], [10.91, 3.5, 8.26], [9.66, 12.93, 10.28], [1.97, 6.69, 13.85], [13.58, 7.61, 8.37], [12.38, 7.06, 0.91], [10.47, 8.89, 4.08], [5.7, 5.34, 1.38], [12.27, 12.92, 3.63], [6.32, 8.45, 8.14], [1.04, 0.35, 11.1], [5.21, 10.9, 1.78], [13.62, 8.81, 12.22], [14.12, 11.76, 9.12], [2.65, 2.05, 8.03], [12.85, 3.07, 3.88]]}}, "density": {"method": "The volume that VASP's r²SCAN+rVV10 gave after the learned potential's quench.", "known_error": "It was about 4% under the measured density in 32 chalcogenide glasses and films.", "g_per_cm3": 4.14}, "thermal_conductivity": {"method": "Calculated by the harmonic theory of Allen and Feldman, in r²SCAN+rVV10 without spin, by our plane-wave PAW DFT code. That relaxed the cell's atoms again at its volume, to 0.003 eV/Å, and found its force constants by perturbation theory, at 300 eV and Γ. They were interpolated to 4×4×4 wavevectors, with the long-ranged forces of the Born charges. A mode's diffusivity sums its couplings to the others by the heat flux, and we gave that sum's delta function a Gaussian's standard deviation of 0.45 meV, which is four spacings of the lower half of the modes. The modes have Bose–Einstein statistics, and the structure is frozen at every temperature. Anharmonicity, the long free paths of sound waves, any electrons' heat and a film's interfaces are left out.", "known_error": "It usually reads low, and it failed its check on changes. For about 35 chalcogenide glasses and films at room temperature, it gave a median of about 0.75 of the measured value, and 0.6 to 1.15 for eight in ten. Most bulk selenides read about 0.7, as did Ge₂Sb₂Te₅, the best-measured film, while one laboratory's films and two Te-rich glasses mostly read high. It followed the changes among bulk Ge–Ga–Se glasses, but among like tellurides it did worse than assuming none. Other temperatures are unchecked, and many such glasses soften or crystallise below 600 K.", "at_300_k_w_per_m_k": 0.152, "along_x_y_and_z_at_300_k_w_per_m_k": [0.165, 0.177, 0.113], "by_temperature_w_per_m_k": {"100 K": 0.135, "150 K": 0.144, "200 K": 0.148, "250 K": 0.151, "300 K": 0.152, "400 K": 0.153, "500 K": 0.154, "600 K": 0.154}}, "dielectric_response": {"method": "Perturbation theory in r²SCAN+rVV10 by our DFT code, on one shifted k-point, with the ions' part from the harmonic modes at Γ. One soft mode can dominate that part in a cell.", "known_error": "These weren't checked against measurements, and defect levels in a quenched cell's gap can inflate them. In 99 chalcogenide cells the electronic constant was a median 6% above that of a method in VASP, and the static one 9%. In this cell, the program warned that the k-points may be too few for this response.", "electronic_dielectric_constant": 8.84, "static_dielectric_constant": 12.5, "mean_born_charges_e": {"Ge": 1.3, "Se": -1.68, "Si": 1.48, "Te": -1.13}}, "run_times": ["r²SCAN+rVV10 relaxation, perturbation theory with a field and Allen–Feldman sums in our DFT code (100 atoms): 1,086 s on 16 vCPUs (AMD EPYC)."]}